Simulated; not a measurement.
{"formula": "CrTi3V2(PO4)6", "space_group": "R3", "property": "effective masses", "method": {"name": "r²SCAN+U without spin–orbit coupling or phonons, as the bare bands' conductivity masses, averaged over each edge's carriers at 300 K", "program": "The DFT code and BoltzTraP2 26.3.1"}, "notes": ["A carrier's mass is the harmonic mean over directions.", "The distance to the next band is the least at one k-point, among the states within 0.1 eV of the edge.", "A density-of-states mass is that of one band with both spins which would hold as many carriers.", "The moments are held in their order, which a real crystal may have lost at 300 K. Another order, even of nearly the same energy, can halve or double a heavy mass.", "Values are capped at 50 mₑ. A heavier mass is only rough, and the interpolation's noise can make it far too light.", "These masses can depend strongly on the U, and with the same U two codes differed by a quarter in one of our tests. Real carriers in such a crystal may hop as small polarons, which are left out.", "Coordinates of k are in the reciprocal axes of the conventional cell.", "The remaining notes are on the crystal's structure and ground state.", "In our tests on oxides, the gap in r²SCAN with a U missed measured ones by 0.5 eV on average, and was about as often too wide as too narrow.", "r²SCAN+U can choose the wrong magnetic order, or give one to a crystal that really has none."], "caution": "Some of these results are doubtful; see the notes after them.", "values": {"electron_mass_mₑ": "over 50", "electron_masses_by_direction_mₑ": {"in the ab plane": "over 50", "along c": "over 50"}, "electron_density_of_states_mass_mₑ": 16, "effective_density_of_conduction_states_at_300_K_per_cm3": 1.5e+21, "conduction_bottom_at": "zone-boundary point k = (0, 0.5, 1)", "distance_to_the_next_conduction_band_of_its_spin_eV": 0.12, "distance_to_the_conduction_bottom_of_the_other_spin_eV": 0.09, "hole_mass_mₑ": "over 50", "hole_masses_by_direction_mₑ": {"in the ab plane": "over 50", "along c": "over 50"}, "hole_density_of_states_mass_mₑ": 14, "effective_density_of_valence_states_at_300_K_per_cm3": 1.3e+21, "valence_top_at": "zone-boundary point k = (0, 0, 1.5)", "distance_to_the_next_valence_band_of_its_spin_eV": 0.6, "distance_to_the_valence_top_of_the_other_spin_eV": 0.25}, "structure": {"cell": {"a": 8.58, "c": 20.632}, "sites": [["Cr", "3a", 0, 0, -0.002], ["Ti", "3a", 0, 0, 0.2132], ["Ti", "3a", 0, 0, 0.5042], ["Ti", "3a", 0, 0, 0.7174], ["V", "3a", 0, 0, 0.3586], ["V", "3a", 0, 0, 0.8573], ["P", "9b", 0.0049, 0.2928, 0.1065], ["P", "9b", 0.0008, 0.7044, 0.6099], ["O", "9b", 0.0014, 0.7989, 0.6714], ["O", "9b", 0.0175, 0.1952, 0.1672], ["O", "9b", 0.0123, 0.833, 0.2802], ["O", "9b", 0.0248, 0.1938, 0.7833], ["O", "9b", 0.1349, 0.4752, 0.7121], ["O", "9b", 0.1484, 0.675, 0.2167], ["O", "9b", 0.1699, 0.4862, 0.1032], ["O", "9b", 0.1695, 0.6876, 0.6001]], "relaxed_in": "r²SCAN+U (U = 1 eV on Cr, 1.4 eV on Ti and 1 eV on V)", "starting_structure": "a calculated one from the Materials Project"}, "ground_state": {"method": "r²SCAN+U", "program": "dft", "energy_above_hull_meV_per_atom": 8, "magnetic_order": "ferrimagnetic", "kind_of_order_is_decided_in_this_method": false}, "notes_on_the_results": {"notes": ["Electrons, whose edge lies at the zone-boundary point k = (0, 0.5, 1): 370 mₑ in the ab plane and 170 along c, with a harmonic mean of 260. Their density-of-states mass, that of one band with both spins which would hold as many carriers as all their valleys do, is 15.5 mₑ. At the edge's own wavevector, the next band of its spin lies 0.14 eV higher. Among the states within 0.1 eV of the edge, that vertical distance falls to about 0.12 eV. The other spin's edge lies about 0.09 eV higher.", "The valence band comes within 0.02 eV of its top at the zone-boundary point k = (0, 0.5, 1) too.", "Holes, whose edge lies at the zone-boundary point k = (0, 0, 1.5): 290 mₑ in the ab plane and 76 along c, with a harmonic mean of 150. Their band comes within 0.02 eV of that edge at the zone-boundary point k = (0, 0.5, 1), where the gap counts as direct. Their density-of-states mass, that of one band with both spins which would hold as many carriers as all their valleys do, is 14.1 mₑ. At the edge's own wavevector, the next band of its spin lies 0.64 eV lower. Among the states within 0.1 eV of the edge, that vertical distance falls to about 0.60 eV. The other spin's edge lies about 0.25 eV lower.", "The gap of these bands, 0.81 eV, is well under HSE06's, 1.63, but HSE06 can overstate the gaps of such compounds, so either may be the nearer.", "A check of the slopes at some points suggests that the interpolation makes the electrons about 12% too heavy.", "The remaining notes are on the crystal's structure and ground state.", "The magnetic order is undecided, since the lowest states are too close to rank with confidence."], "on_the_method": {"known_error": "We have no test on magnets or on bands as narrow as its electrons' and holes', whose masses depend strongly on the functional and the U, and whose real carriers often hop as small polarons."}}, "run_times": {"this_property": ["r²SCAN+U single point with band energies, 4 runs (36 atoms, 128 k-points, spin-polarised): from 61 s (bands at 23 k-points) to 6.2 min (bands at 320 k-points) on 16 vCPUs, summing to 13 min.", "BoltzTraP2, band interpolation and Boltzmann transport (36 atoms, 15 bands, 23 irreducible k-points): 4 s on 4 vCPUs (AMD EPYC).", "Together these used 3.5 vCPU-hours."]}}